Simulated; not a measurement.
{"formula": "CuAlSeS", "space_group": "Cc", "property": "Seebeck coefficient against doping and temperature", "of": {"carriers": "electrons"}, "method": {"name": "Boltzmann equation at a constant relaxation time, on r²SCAN's bands with spin–orbit coupling", "program": "The DFT code and BoltzTraP2 26.3.1", "known_error": "In our only tests with gaps over 1 eV in r²SCAN, on three oxides and TiCoSb, whose gaps reach 2.2 eV, it fell short of all 14 measured coefficients, typically by a third."}, "notes": ["BoltzTraP2 interpolated the bands from 307 k-points that symmetry leaves distinct, and misses further points near the edges by about 1 meV.", "Each mass is that of one parabolic band with as many electrons and the same conductivity or Seebeck coefficient.", "The values without an axis are for grains of all orientations side by side. In so low a symmetry the axes are the conductivity's principal ones, which are found anew at each doping and temperature.", "While one sign of carrier conducts, the coefficient depends on how the relaxation time changes with energy, and not on its length. The second set of values has scattering in proportion to the density of states, which in doped crystals missed measurements by more, nearly always falling short, and sometimes had the wrong sign.", "Doping only moves the Fermi level in the static crystal's bands, which is crude at 10²¹ per cm³. Phonon drag and polarons are left out, and whether the crystal can be so doped or so heated isn't calculated.", "The remaining notes are on the crystal's structure and ground state.", "r²SCAN puts Cu's and Ag's filled d levels too high, so such a compound's gap is typically 0.6 to 1.1 eV too narrow, and can close."], "caution": "Some of these results are doubtful; see the notes after them.", "structure": {"cell": {"a": 7.699, "b": 7.698, "c": 6.584, "beta": 125.29}, "sites": [["Cu", "4a", 0, 0.1403, 0], ["Al", "4a", 0.0209, 0.3812, 0.5003], ["Se", "4a", 0.1401, 0.1245, 0.7501], ["S", "4a", 0.1361, 0.3801, 0.2506]], "relaxed_in": "r²SCAN", "starting_structure": "a calculated one from the Open Quantum Materials Database"}, "values": {"net_doping_per_cm3": [1e+18, 1e+19, 1e+20, 1e+21], "seebeck_coefficient_microvolt_per_K": {"300 K": [-288, -117, -54, null], "600 K": [-389, -206, -114, null], "900 K": [-483, -296, -171, null]}, "seebeck_coefficient_with_scattering_by_density_of_states_microvolt_per_K": {"300 K": [-238, -79, 26, null], "600 K": [-322, -136, 10, null], "900 K": [-379, -186, -27, null]}, "seebeck_coefficient_by_axis_microvolt_per_K": {"best conducting": {"300 K": [-288, -118, -57, null], "600 K": [-387, -203, -115, null], "900 K": [-480, -293, -172, null]}, "second": {"300 K": [-288, -117, -59, null], "600 K": [-390, -207, -116, null], "900 K": [-486, -299, -173, null]}, "third": {"300 K": [-288, -117, -46, null], "600 K": [-391, -208, -109, null], "900 K": [-483, -296, -170, null]}}, "conductivity_over_relaxation_time_1e18_per_ohm_m_s": {"300 K": [0.14, 1.3, 9.7, null], "600 K": [0.12, 1.2, 9.1, null], "900 K": [0.11, 1.0, 8.3, null]}, "conductivity_over_relaxation_time_by_axis_1e18_per_ohm_m_s": {"best conducting": {"300 K": [0.14, 1.4, 10, null], "600 K": [0.13, 1.3, 9.4, null], "900 K": [0.11, 1.1, 8.6, null]}, "second": {"300 K": [0.13, 1.3, 9.9, null], "600 K": [0.12, 1.2, 9.2, null], "900 K": [0.1, 1.0, 8.4, null]}, "third": {"300 K": [0.13, 1.3, 9.0, null], "600 K": [0.12, 1.2, 8.6, null], "900 K": [0.1, 1.0, 8.0, null]}}, "fermi_level_above_the_conduction_band_bottom_eV": {"300 K": [-0.02, 0.07, 0.29, null], "600 K": [-0.1, 0.04, 0.26, null], "900 K": [-0.21, -0.02, 0.21, null]}, "conductivity_mass_in_electron_masses": {"300 K": [0.21, 0.22, 0.29, null], "600 K": [0.23, 0.23, 0.31, null], "900 K": [0.26, 0.27, 0.34, null]}, "seebeck_mass_in_electron_masses": {"300 K": [0.2, 0.2, 0.4, null], "600 K": [0.22, 0.23, 0.45, null], "900 K": [0.31, 0.33, 0.54, null]}, "highest_power_factor_over_relaxation_time_1e10_W_per_m_K2_s": {"300 K": 7.3, "600 K": 24, "900 K": 46}, "doping_at_that_power_factor_per_cm3": {"300 K": 5e+20, "600 K": 6e+20, "900 K": 8e+20}, "seebeck_coefficient_at_that_power_factor_microvolt_per_K": {"300 K": -47, "600 K": -78, "900 K": -101}, "with_a_coefficient_of_at_least_100_microvolt_per_K": {"highest_power_factor_over_relaxation_time_1e10_W_per_m_K2_s": {"300 K": 1.8, "600 K": 21}, "doping_at_that_power_factor_per_cm3": {"300 K": 8e+18, "600 K": 3e+20}, "seebeck_coefficient_at_that_power_factor_microvolt_per_K": {"300 K": -132, "600 K": -100}}, "gap_of_these_bands_eV": 1.87}, "ground_state": {"method": "r²SCAN", "program": "dft", "energy_above_hull_meV_per_atom": 5, "magnetic_order": "none"}, "notes_on_the_results": {"notes": ["The bands have a gap of 1.87 eV, against a gap of 1.88 eV without spin–orbit coupling.", "Within 0.3 eV of their bottom, the conduction bands have minima at Γ (one valley) and at Γ (one valley, 0.25 eV higher).", "A null Seebeck coefficient at one doping is where the Fermi level would lie over 0.5 eV beyond the gap, which wasn't calculated.", "The highest power factor is sought among the dopings of 10¹⁷ to 10²¹ per cm³ that give the coefficient the carriers' own sign, and leave the Fermi level within 0.5 eV of the gap. At 900 K it is still rising at one of those limits. At 300 and 600 K its coefficient is under 100 μV/K in size, so the carriers' own conduction of heat would leave a poor thermoelectric."]}, "run_times": {"this_property": ["r²SCAN+SOC single point with band energies, 4 runs (8 atoms, 60 k-points): from 8 s (bands at 5 k-points) to 25 s (bands at 173 k-points) on 16 vCPUs (AMD EPYC), summing to 64 s.", "BoltzTraP2, band interpolation and Boltzmann transport (8 atoms, 18 bands, 307 irreducible k-points): 28 s on 4 vCPUs (AMD EPYC).", "BoltzTraP2, band interpolation and search for valleys (8 atoms, 18 bands, 307 irreducible k-points): 20 s on 4 vCPUs (AMD EPYC).", "Together these used 20 vCPU-minutes."]}}